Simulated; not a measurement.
{"formula": "C2H10Cr2N2O7", "space_group": "C2/c", "property": "effective masses", "method": {"name": "r²SCAN+U+rVV10 without spin–orbit coupling or phonons, as the bare bands' conductivity masses, averaged over each edge's carriers at 300 K", "program": "The DFT code and BoltzTraP2 26.3.1", "known_error": "We have no test on crystals of molecules or on bands as narrow as its electrons' and holes', whose masses depend strongly on the functional and the U, and whose real carriers often hop as small polarons."}, "notes": ["A carrier's mass is the harmonic mean over directions.", "The distance to the next band is the least at one k-point, among the states within 0.1 eV of the edge.", "A density-of-states mass gives the effective density of states at 300 K, and can lie under the conductivity mass where a band isn't parabolic.", "Coordinates of k are in the reciprocal axes of the conventional cell.", "The remaining notes are on the crystal's structure and ground state.", "In our tests on oxides, the gap in r²SCAN with a U missed measured ones by 0.5 eV on average, and was about as often too wide as too narrow."], "structure": {"cell": {"a": 13.361, "b": 7.654, "c": 8.427, "beta": 109.1}, "sites": [["N", "8f", 0.1468, 0.0825, 0.2857], ["H", "8f", 0.0493, 0.0355, 0.9029], ["H", "8f", 0.0484, 0.1976, 0.4055], ["H", "8f", 0.1565, 0.0358, 0.7334], ["H", "8f", 0.1482, 0.1823, 0.2042], ["H", "8f", 0.2108, 0.0971, 0.3948], ["Cr", "8f", 0.1219, 0.4134, 0.8435], ["C", "8f", 0.0478, 0.0823, 0.3292], ["O", "4e", 0, 0.4793, 0.25], ["O", "8f", 0.1192, 0.3104, 0.0082], ["O", "8f", 0.139, 0.2777, 0.7091], ["O", "8f", 0.2139, 0.4404, 0.3923]], "relaxed_in": "r²SCAN+U+rVV10 (U = 1 eV on Cr)", "starting_structure": "a measured one from the Crystallography Open Database"}, "values": {"electron_mass_mₑ": 13, "electron_masses_by_direction_mₑ": {"normal to the bc plane": 10, "along b": 14, "along c": 16}, "electron_density_of_states_mass_mₑ": 12, "effective_density_of_conduction_states_at_300_K_per_cm3": 9.8e+20, "conduction_bottom_at": "near k = (0.28, 0, 0.35)", "distance_to_the_next_conduction_band_eV": 0.0, "hole_mass_mₑ": 9.3, "hole_masses_by_direction_mₑ": {"along c": 3.8, "normal to the bc plane": 30, "along b": 37}, "hole_density_of_states_mass_mₑ": 9.6, "effective_density_of_valence_states_at_300_K_per_cm3": 7.5e+20, "valence_top_at": "Γ", "distance_to_the_next_valence_band_eV": 0.0}, "ground_state": {"method": "r²SCAN+U+rVV10", "program": "dft", "energy_above_hull_meV_per_atom": 317, "magnetic_order": "none"}, "notes_on_the_results": {"notes": ["The remaining notes are on the crystal's structure and ground state.", "Its volume ends 6% smaller than in the measured structure from which it began. The calculation leaves out thermal and zero-point expansion."]}, "run_times": {"this_property": ["r²SCAN+U+rVV10 single point with band energies, 6 runs (46 atoms, 100 k-points): from 11 s (bands at 1 k-point) to 86 s (bands at 320 k-points) on 16 vCPUs, summing to 3.2 min.", "BoltzTraP2, band interpolation and Boltzmann transport (46 atoms, 14 bands, 327 irreducible k-points): 8 s on 4 vCPUs (AMD EPYC).", "Together these used 53 vCPU-minutes."]}}